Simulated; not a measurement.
{"formula": "Ca11Re4O24", "space_group": "I4_1", "property": "a calculation that gave no result", "of": {"calculation": "magnetocrystalline anisotropy", "settings": {"functional": "r2SCAN", "self-consistent": false}}, "method": {"name": "magnetocrystalline anisotropy, for the crystal as relaxed in r²SCAN", "program": "dft"}, "notes": ["The remaining notes are on the crystal's structure and ground state.", "Without a U, r²SCAN can turn an insulating oxide or halide with moments into a metal.", "The magnetic orders were compared without spin–orbit coupling, which is strong on Re, and can change which is lowest.", "r²SCAN can give a metal moments that are too large, or that the real one lacks, and can choose the wrong order."], "caution": "The crystal's structure or ground state is in some doubt; see the notes after the results.", "structure": {"cell": {"a": 11.023, "c": 16.282}, "sites": [["Ca", "4a", 0, 0, 0], ["Ca", "4a", 0, 0, 0.2098], ["Ca", "4a", 0, 0, 0.5107], ["Ca", "8b", 0.0182, 0.2787, 0.0849], ["Ca", "8b", 0.0186, 0.7816, 0.6743], ["Ca", "8b", 0.1986, 0.2689, 0.5161], ["Ca", "8b", 0.201, 0.7681, 0.2469], ["Re", "8b", 0.0009, 0.2486, 0.8796], ["Re", "8b", 0.0001, 0.2412, 0.3805], ["O", "8b", 0.0122, 0.1945, 0.2665], ["O", "8b", 0.0131, 0.708, 0.4949], ["O", "8b", 0.0841, 0.6707, 0.9636], ["O", "8b", 0.0869, 0.1694, 0.7955], ["O", "8b", 0.1045, 0.3824, 0.8602], ["O", "8b", 0.1042, 0.883, 0.8993], ["O", "8b", 0.1023, 0.6844, 0.8007], ["O", "8b", 0.107, 0.1821, 0.9569], ["O", "8b", 0.1047, 0.6134, 0.347], ["O", "8b", 0.1103, 0.1165, 0.4157], ["O", "8b", 0.133, 0.3444, 0.3706], ["O", "8b", 0.1459, 0.835, 0.3892]], "relaxed_in": "r²SCAN", "starting_structure": "a measured one from the Crystallography Open Database"}, "ground_state": {"method": "r²SCAN", "program": "dft", "energy_above_hull_meV_per_atom": 1, "magnetic_order": "ferromagnetic", "kind_of_order_is_decided_in_this_method": false}, "notes_on_the_results": {"notes": ["The anisotropy is not settled, since the spins' response to spin–orbit coupling could not be solved.", "The remaining notes are on the crystal's structure and ground state.", "The magnetic order is undecided, since the lowest states are too close to rank with confidence.", "The ground state's Fermi level lies about 0.3 eV above a gap of about 2.1 eV, with 4 electrons between them for every 78 atoms."]}, "run_times": {"this_calculation": ["r²SCAN single point with force-theorem magnetic anisotropy, stopped by an error (78 atoms, 4×4×4 k-mesh, spin-polarised): 25 min on 16 vCPUs (Intel Xeon)."]}}